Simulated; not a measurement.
{"formula": "La2NiIrB2N2", "space_group": "P-4m2", "property": "Bader charges", "method": {"name": "r²SCAN, with Bader's analysis of the density", "program": "our DFT code", "known_error": "In our tests on over 100 crystals, our DFT code's and VASP's mean charges of an element differed by 0.01 e in the median, and by about 0.3 e at most, in perchlorates, where our DFT code's match a calculation with all the electrons."}, "notes": ["A Bader charge is not an oxidation state: in a salt it's usually smaller, and in an alloy it also counts how the atoms share the space.", "Our own script averages the atoms' charges, and gives any maximum of the density on a bond between two like atoms of a non-metal or metalloid to those atoms.", "Electrons between the atoms, as in an electride, count as an atom's unless the density has a maximum there.", "The values leave out spin–orbit coupling."], "structure": {"cell": {"a": 3.752, "c": 7.679}, "sites": [["La", "2g", 0, 0.5, 0.3293], ["Ni", "1a", 0, 0, 0], ["Ir", "1b", 0.5, 0.5, 0], ["B", "2g", 0, 0.5, 0.8538], ["N", "2g", 0, 0.5, 0.6612]], "relaxed_in": "r²SCAN", "starting_structure": "a calculated one from the Open Quantum Materials Database"}, "values": {"mean_charges_e": {"La": 1.74, "Ni": -0.04, "Ir": -0.88, "B": 0.73, "N": -2.01}, "mean_basin_volumes_Å3": {"La": 18.8, "Ni": 11.7, "Ir": 18.4, "B": 5.7, "N": 14.4}}, "ground_state": {"method": "r²SCAN", "program": "our DFT code", "energy_above_hull_meV_per_atom": 0, "magnetic_order": "none"}, "run_times": {"this_property": ["Our DFT code, r²SCAN single point with Bader charges (8 atoms, 784 k-points): 33 s on 4 vCPUs (AMD EPYC)."]}}